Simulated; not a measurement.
{"formula": "CrOCl", "space_group": "Pmmn", "property": "the elastic constants, and the bulk, shear and Young's moduli", "method": {"name": "small strains, starting from the crystal as relaxed in optB86b-vdW", "program": "VASP 6.6.1", "run_in": "optB86b-vdW", "as_run": ["VASP strained the relaxed crystal, in optB86b-vdW."], "by_quantity": ["bulk modulus: optB86b-vdW, Hill's mean"], "in_general": "The cell is strained slightly along each independent direction, its atoms are relaxed, and the elastic constants are read from the stresses, in the ground state's own method and magnetic order. The moduli are Hill's means for a dense polycrystal at 0 K. They say how a perfect crystal gives at first, and nothing of when it yields or breaks. Our DFT code, VASP or ABINIT gives the forces and stresses, and our own scripts fit the constants to them. Outside our DFT code they also relax the atoms, and they correct VASP's stress for its cutoff."}, "notes": ["VASP strained the relaxed crystal, in optB86b-vdW."], "caution": "Some of these results are doubtful; see the notes after them.", "values": {"bulk_modulus_in_GPa": 44, "shear_modulus_in_GPa": 30, "Young's_modulus_in_GPa": 74}, "structure": {"origin_choice": 2, "cell": {"a": 3.162, "b": 3.858, "c": 7.736}, "sites": [["Cr", "2a", 0.25, 0.25, 0.1091], ["O", "2b", 0.25, 0.75, 0.056], ["Cl", "2b", 0.25, 0.75, 0.672]], "relaxed_in": "optB86b-vdW", "starting_structure": "a calculated one from the Materials Project"}, "notes_on_the_results": {"notes": ["Elastic constants in GPa (atoms relaxed under strains of about 1%, x along a and y in the plane of a and b, averaged over magnetic domains): C₁₁ = 146, C₁₂ = 27.2, C₁₃ = 14.9, C₂₂ = 249, C₂₃ = 12.6, C₃₃ = 30.8, C₄₄ = 13.5, C₅₅ = 14.6, C₆₆ = 43.9.", "A polycrystal, by Hill's mean: bulk modulus 43.9 GPa, shear modulus 30.3 GPa, Young's modulus 73.9 GPa, Poisson's ratio 0.22. The crystal is so anisotropic that the mean is only a rough guide, since Reuss's and Voigt's bounds put the bulk modulus between 28.2 and 59.6 GPa and the shear modulus between 21.4 and 39.2 GPa."]}, "run_times": {"this_calculation": ["The learned potential PET-OMat, finite-difference Hessian to precondition DFT's relaxation, 9 runs (12 atoms): 10 to 11 s each on 4 vCPUs (AMD EPYC), summing to 94 s.", "VASP, optB86b-vdW relaxation in a fixed cell for the elastic constants, 9 runs (12 atoms, 96 k-points, spin-polarised): from 2.8 min (1 step) to 29 min (4 steps) on 16 vCPUs, summing to 1.7 h.", "Together these used 27 vCPU-hours."]}}